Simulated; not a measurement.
{"formula": "Bi3Mn2O7", "space_group": "Cm", "property": "effective masses", "method": {"name": "r²SCAN+U without spin–orbit coupling or phonons, as the bare bands' conductivity masses, averaged over each edge's carriers at 300 K", "program": "The DFT code and BoltzTraP2 26.3.1", "known_error": "We have no test on magnets, whose masses depend strongly on the functional and the U."}, "notes": ["A carrier's mass is the harmonic mean over directions.", "The distance to the next band is the least at one k-point, among the states within 0.1 eV of the edge.", "Spin–orbit coupling on its heavy atoms can change the masses markedly.", "The moments are held in their order, which a real crystal may have lost at 300 K. Another order, even of nearly the same energy, can halve or double a heavy mass.", "Values are capped at 50 mₑ. A heavier mass is only rough, and the interpolation's noise can make it far too light.", "These masses can depend strongly on the U, and with the same U two codes differed by a quarter in one of our tests. Real carriers in such a crystal may hop as small polarons, which are left out.", "Coordinates of k are in the reciprocal axes of the conventional cell.", "The remaining notes are on the crystal's structure and ground state.", "In our tests on oxides, the gap in r²SCAN with a U missed measured ones by 0.5 eV on average, and was about as often too wide as too narrow.", "r²SCAN+U can choose the wrong magnetic order, or give one to a crystal that really has none."], "caution": "Some of these results are doubtful; see the notes after them.", "values": {"electron_mass_mₑ": 1.1, "electron_masses_by_direction_mₑ": {"at 12° from the normal to the bc plane": 0.66, "at 12° from c": 1.1, "along b": 6.7}, "electron_density_of_states_mass_mₑ": 1.5, "effective_density_of_conduction_states_at_300_K_per_cm3": 4.8e+19, "conduction_bottom_at": "zone-boundary point k = (0.5, 0.5, 0.5)", "distance_to_the_next_conduction_band_of_its_spin_eV": 0.6, "hole_mass_mₑ": 1.7, "hole_masses_by_direction_mₑ": {"at 12° from the normal to the ab plane": 0.75, "at 12° from a": 2.2, "along b": "over 50"}, "hole_density_of_states_mass_mₑ": 3.8, "effective_density_of_valence_states_at_300_K_per_cm3": 1.8e+20, "valence_top_at": "zone-boundary point k = (0, 1, 0.5)", "distance_to_the_next_valence_band_of_its_spin_eV": 0.37}, "structure": {"cell": {"a": 5.565, "b": 21.711, "c": 5.661, "beta": 88.67}, "sites": [["Bi", "2a", 0, 0, 0], ["Bi", "2a", 0.4276, 0, 0.4891], ["Bi", "4b", 0.4421, 0.1817, 0.5949], ["Bi", "4b", 0.4886, 0.3192, 0.0051], ["Mn", "4b", 0.4529, 0.4041, 0.542], ["Mn", "4b", 0.4749, 0.0977, 0.0751], ["O", "2a", 0.3764, 0, 0.1153], ["O", "2a", 1.0434, 0, 0.5953], ["O", "4b", 0.2576, 0.4137, 0.2479], ["O", "4b", 0.1621, 0.3875, 0.7845], ["O", "4b", 0.1707, 0.0948, 0.8973], ["O", "4b", 0.2989, 0.1, 0.3864], ["O", "4b", 0.3755, 0.2058, -0.0231], ["O", "4b", 0.5374, 0.3062, 0.6272]], "relaxed_in": "r²SCAN+U (U = 1.7 eV on Mn)", "starting_structure": "a calculated one from the Materials Project"}, "ground_state": {"method": "r²SCAN+U", "program": "dft", "energy_above_hull_meV_per_atom": 61, "magnetic_order": "antiferromagnetic"}, "notes_on_the_results": {"notes": ["Holes, whose edge lies at the zone-boundary point k = (0, 1, 0.5): 0.75 mₑ at 12° from the normal to the ab plane, 2.25 at 12° from a and 69 along b, with a harmonic mean of 1.68. Their density-of-states mass, with all bands and valleys, is 3.78 mₑ. At the edge's own wavevector, the next band of its spin lies 0.47 eV lower. Among the states within 0.1 eV of the edge, that vertical distance falls to about 0.37 eV.", "The gap of these bands, 0.77 eV, is well under HSE06's, 1.57, but HSE06 can overstate the gaps of such compounds, so either may be the nearer.", "The remaining notes are on the crystal's structure and ground state.", "The crystal's relaxation moved far from the starting structure."]}, "run_times": {"this_property": ["r²SCAN+U single point with band energies, 5 runs (24 atoms, 135 k-points, spin-polarised): from 94 s (bands at 84 k-points) to 5.6 min (bands at 320 k-points) on 16 vCPUs, summing to 17 min.", "BoltzTraP2, band interpolation and Boltzmann transport (24 atoms, 6 bands, 619 irreducible k-points): 10 s on 4 vCPUs (AMD EPYC).", "Together these used 4.6 vCPU-hours."]}}